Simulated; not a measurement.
{"title": "F₂ breaking the Si–Si back bond of (*Ge)(*Si)SiF₂, on Si₀.₅Ge₀.₅(100)-(2×1), with one F on each dimer atom (after 1 F₂), at site 2", "sort": "cleavage of a back bond", "process": "chemical etching, by neutral molecules or atoms in a vacuum, with no ions, light or solvent", "equation": "(*Ge)(*Si)SiF₂ + F₂(g) → (*Ge)SiF₃ + *SiF", "notation": "A star marks an atom that is bound to the rest of the solid, a dot a dangling bond, and (g) one molecule or atom in the gas.", "surface": "Si₀.₅Ge₀.₅(100)-(2×1), with one F on each dimer atom. It was made from the H-ended face, with F in place of each H. The surface had already been through (*Ge)(*GeF)(*Si)SiF + F₂(g) → (*Ge)(*Si)SiF₂ + *GeF₂. Each earlier step gave the lowest such product that a search found, whatever its barrier.", "molecules": ["F₂, fluorine"], "series": [{"series": "A molecule breaks one of a surface atom's bonds (the proton's relay: none; the surface: Si₀.₅Ge₀.₅(100)-(2×1), with one F on each dimer atom; the site: 2; the bond: to *Si (a back bond); the atom's end groups: F₂; the atom's bonds to the solid: 2; the earlier steps: 1 × F₂)", "what_changes": "the etchant", "here": "F₂"}, {"series": "A molecule breaks one of a surface atom's bonds (the etchant: F₂; the proton's relay: none; the surface: Si₀.₅Ge₀.₅(100)-(2×1), with one F on each dimer atom; the site: 2; the atom's end groups: F₂; the atom's bonds to the solid: 2; the earlier steps: 1 × F₂; the kind of bond: one to the solid)", "what_changes": "the bond", "here": "to *Si (a back bond)"}, {"series": "A molecule breaks one of a surface atom's bonds (the etchant: F₂; the proton's relay: none; the atom's end groups: F₂; the atom's bonds to the solid: 2; the earlier steps: 1 × F₂; the kind of bond: one to the solid)", "what_changes": "the surface and its site, and where an atom has unlike bonds the one that breaks", "here": "Si₀.₅Ge₀.₅(100)-(2×1), with one F on each dimer atom; site 2; (*Ge)(*Si)SiF₂; bond to *Si (a back bond)"}, {"series": "A molecule breaks one of a surface atom's bonds (the etchant: F₂; the proton's relay: none; the surface: Si₀.₅Ge₀.₅(100)-(2×1), with one F on each dimer atom; the site: 2; the atom's end groups at first: F; the kind of bond: one to the solid; the earlier steps' gas: F₂)", "what_changes": "the number of earlier steps on that atom, and where an atom has unlike bonds the one that breaks", "here": "1, (*Ge)(*Si)SiF₂, bond to *Si (a back bond)"}, {"series": "A molecule breaks one of a surface atom's bonds (the etchant: X₂; the proton's relay: none; the surface: Si₀.₅Ge₀.₅(100)-(2×1), with one X on each dimer atom; the site: atom 49, (*Ge)(*Si)SiX₂; the bond: to *Si (a back bond); the atom's end groups: X₂; the atom's bonds to the solid: 2; the earlier steps: 1 × X₂)", "what_changes": "the halogen X", "here": "F"}], "method": {"slab": "The slab was cut from the bulk crystal, with 7 atomic layers and an H-capped back. The lowest 2 layers and their H are held. For this record DFT relaxed all but the 32 held atoms of the slab's 82 (Ge₂₈Si₂₈H₁₆F₁₀), in a periodic cell of 11.07 by 11.07 Å at 90° (1.22 nm²) that is 25 Å high. The cell's sides and the held atoms' places were set beforehand, with our DFT code, another plane-wave PAW code.", "dft": "Plane-wave PAW DFT in VASP 6.6.1, with a cutoff of 500 eV, a 2×2 mesh of k-points shifted from Γ by 0.5 and 0.5 of a step, Gaussian smearing of 0.01 eV and a dipole correction. Each gas is one molecule in a box, at the same cutoff. The PAW datasets are VASP's F_GW_new, Ge_GW, Ge_d, H_GW and Si, whose projectors are applied in real space on slabs. Of an element's two, the one with the d shell as valence is for its atoms in the bonds that the search named, those that leave, those bound to N, O or F before the step, and a gas's. Structures were converged on r²SCAN+rVV10's own forces, to 0.03 eV/Å unless a doubt says otherwise, by our optimiser, in which a learned potential only chooses the next point. Each energy is then a single point from a fresh start, with its total moment held at a whole number. Where a closed shell on a slab had orbitals that polarise easily, or a narrow gap, a start with opposed moments was tried too, and a triplet if that won, if the gap was narrow or, in r²SCAN+rVV10, if one atom had filled and empty levels close together. A molecule with a small gap was tried at other total moments. Other methods began from r²SCAN+rVV10's moments, and on a slab kept an open shell's total. The lowest state is given, and that search can miss a lower one. The values in HSE06-D3(BJ), rev-vdW-DF2 and RPBE are such single points on r²SCAN+rVV10's structures, and not those methods' own minima or saddles. RPBE has no dispersion term, so can put a state that dispersion binds, as it does a large adsorbed molecule, far too high. Short launches in RPBE start each run, seed its spins, and print the charges of r²SCAN+rVV10's orbitals, which they then hold still. Their energies and forces, of which VASP can warn, aren't used. HSE06's exact exchange is on VASP's coarser grid (PRECFOCK = Fast), which by an estimate puts about 1% of such cases off by 0.02 to 0.05 eV, or over 10% of a small value.", "search": "Paths were searched with the potential PET-MAD (PET-MAD-S 1.6, learned from r²SCAN without spin), with D3(BJ) added. From 1 choice of reacting atoms it relaxed 102 poses with the bonds half made, tried to climb from 10 of them to saddles, and drove the bonds from 26 other starts, and found 1 path. One of the lowest paths was then tried in DFT. A path, or another reaction altogether, may exist. Beside those counts, a second search from 28 new starts, with another learned potential, offered DFT no further path. Paths that begin after some other reaction were refused. That was so for 15 of the first search's tries, so another reaction may come first. Products with no other broken bond were also sought from every side of the bond. In a further try DFT led the etchant to the bond along 2 open lines, which PET-MAD had helped to choose. It also started again from 1 saddle of earlier searches, with the product at any like bond now counting. On a line, one of the etchant's atoms was held near points 0.2 Å apart while the rest relaxed roughly, and was then let go. Saddles were sought freely from the humps of any line that ended as asked. Of 3 starts, none gave the step's new bonds with no other change, and 2 took the etchant to another atom or bond. The adsorbed complex was relaxed from a minimum that this try or an earlier search had met.", "zero_point_terms": "They are harmonic, from the vibrations of 10 atoms at and around the reacting bonds, with all the others held. DFT's are from central differences of 0.03 Å, which soften the turning of an X–H, so that a free H₂'s or HF's reads up to about 200i cm⁻¹. "}, "known_errors": ["Where 17 saddles from the same search were set against experiments, mostly for small molecules on silicon and metals, r²SCAN+rVV10's energy from the gas was off by 0.38 eV on average (70% of their mean size), and too low in 16. Against seven measured activation energies of eliminations from silanes, halodisilanes and germanes in the gas, r²SCAN+rVV10 with zero-point terms was off by 0.18 eV on average (8%), and missed our mark on the changes between like reactions (0.28 eV off, or about 100% of their mean size). On those molecules ωB97M-V (7%) and CCSD(T) (5%) met our marks. The highest step of one atom's removal didn't predict the measured activation energies of eight whole etches of Si and SiO₂, and missed our mark. Three of those, all by halogens or their atoms, had a stage for which no path to a stable product was found, and the other five were off by 0.8 eV on average (about 80%). These checks, and any counts of repeated searches, are from calculations in our DFT code, another code. The quickest 26 of 28 steps that were searched afresh in both codes had the same sort of outcome, though in one a search found only a part of the path. Their r²SCAN+rVV10 barriers and other energies differed by a mean 0.018 eV (under 2%), and by at most 0.05 eV but for two reaction energies (0.13 and 0.28 eV), whose searches probably found different products. The other 2 weren't compared.", "In a random 44 steps with a whole barrier, a harder search from another seed moved that by a mean 0.04 eV (3%), and lowered no highest saddle by over 0.05 eV, but in two it found only a barrier 0.3 or 0.5 eV (5 or 48%) higher. Of eight with a partial or stray path, it lowered one by 1.05 eV (75% of those barriers' mean). Of 11 with no barrier, it gave a saddle in one. ", "Energies are electronic ones, extrapolated to no smearing, with no zero-point, thermal or entropy terms and no spin–orbit coupling. They hold for this slab and coverage, and the slab's size wasn't varied for this case.", "A surface that earlier steps prepared may not be in its lowest form. "], "doubts": ["In this step both of the molecule's halves form new bonds. A step in which one atom is taken and the rest escapes as a radical wasn't searched, and may be easier.", "The alloy is one random arrangement, with each layer half Ge and every dimer Si–Ge, whereas Ge gathers at a real face."], "reacting_bonds": {"mechanism_searched": "The reacting Si atom gains F, and the Si atom from which it parts gains F.", "where_the_product's_search_began": "directly", "bonds_to_form": ["Si49–F83", "Si42–F84"], "bonds_to_break": ["F83–F84", "Si49–Si42"]}, "outcome": "No path for this step was found, so the barrier is unknown. The search ended thus: “A fragment took another site first.” The product is the lowest that a separate search with the potential found, relaxed by DFT. That was the first search's, and a lower one was then found.", "values": [{"quantity": "barrier", "definition": "No path was found.", "eV": null}, {"quantity": "adsorption energy", "definition": "The energy of the adsorbed complex less that of the reactants apart. It's negative where the gas binds, before it reacts. Only places near the reacting sites were searched.", "eV": {"r²SCAN+rVV10": -0.19, "HSE06-D3(BJ)": -0.01, "rev-vdW-DF2": -0.12, "RPBE": 0.2}, "agreement": "The slab's 3 methods with dispersion agree on the sign, and span 0.18 eV, or 95% of r²SCAN+rVV10's value. RPBE, without dispersion, has the opposite sign to r²SCAN+rVV10.", "zero_point_term_to_add_eV": {"r²SCAN+rVV10": 0.02}}, {"quantity": "reaction energy", "definition": "The energy of the surface after the step less that of the reactants apart. It's negative where the step releases energy.", "eV": {"r²SCAN+rVV10": -7.66, "HSE06-D3(BJ)": -7.31, "rev-vdW-DF2": -7.15, "RPBE": -6.44}, "agreement": "The slab's 3 methods with dispersion agree on the sign, and span 0.51 eV, or 7% of r²SCAN+rVV10's value. RPBE, without dispersion, has the same sign as r²SCAN+rVV10.", "zero_point_term_to_add_eV": {"r²SCAN+rVV10": 0.09}}, {"quantity": "reaction energy to the lowest product found", "definition": "The same equation's energy, to the lowest product of a separate search over sites and conformers, which a learned potential proposed and DFT relaxed. No path to that product was calculated. This case's series take this value. Its route or site: directly. In it Si42 is bonded to F84, Si37, Ge50 and Si34; Si49 is bonded to F81, F73, F83 and Ge41; F83 is bonded to Si49; F84 is bonded to Si42.", "eV": {"r²SCAN+rVV10": -7.88, "HSE06-D3(BJ)": -7.55, "rev-vdW-DF2": -7.38, "RPBE": -6.78}, "agreement": "The slab's 3 methods with dispersion agree on the sign, and span 0.50 eV, or 6% of r²SCAN+rVV10's value. RPBE, without dispersion, has the same sign as r²SCAN+rVV10."}], "states": {"about": "All of these are r²SCAN+rVV10's, unless a key names another method. An atom's number is its place in the cell, and a bonded neighbour is any atom within about 1.3 times the sum of the covalent radii, which at a saddle can be a mere contact. Energies count from the surface before the step, with any arriving gas far away. A slab's gap and edges are those of the whole thin slab at its k-points, surface states and underside included, so they aren't the material's own. Those points omit Γ, so they can overstate even the slab's gap, and serve only to compare states. Where a molecule has no bound empty level, its LUMO is a state of its box. The dipole is the whole cell's, and is positive where its positive end is on top. Bader's charges are left out where their basins were doubtful, and on a slab with covalent bonds between like atoms, where their signs can mislead. Hirshfeld's are on another scale, and are usually several times smaller. ", "in_order": [{"state": "the surface before the step", "is": "a minimum", "lengths_Å": {"Si49–Si42": 2.34}, "bonded_neighbours_Å": {"Si42": "Si49 2.34, Si37 2.36, Si34 2.36, Ge50 2.41", "Si49": "F73 1.59, F81 1.59, Si42 2.34, Ge41 2.38"}, "hirshfeld_charges_e": {"Si42": -0.01, "Si49": 0.35}, "gap_eV": {"r²SCAN+rVV10": 1.48, "HSE06-D3(BJ)": 1.9}, "band_edges_from_the_vacuum_eV": {"r²SCAN+rVV10": {"highest_filled": -7.05, "lowest_empty": -5.57}, "HSE06-D3(BJ)": {"highest_filled": -7.38, "lowest_empty": -5.48}}, "dipole_e_Å": -1.41}, {"state": "the arriving gas", "is": "a molecule of F₂", "lengths_Å": {"F83–F84": 1.4}, "bonded_neighbours_Å": {"F83": "F84 1.40", "F84": "F83 1.40"}, "hirshfeld_charges_e": {"F83": 0.0, "F84": 0.0}, "homo_lumo_gap_eV": {"r²SCAN+rVV10": 4.66, "HSE06-D3(BJ)": 7.13}}, {"state": "the adsorbed complex", "is": "a minimum off the path, the lowest that was found with the gas whole, which may lie at another site", "energy_eV": -0.19, "lengths_Å": {"F83–F84": 1.41, "F83–F80": 2.42, "F83–Ge56": 3.03}, "bonded_neighbours_Å": {"Ge56": "F80 1.75, Si48 2.39, Si51 2.47, Ge41 2.45", "F80": "Ge56 1.75", "F83": "F84 1.41", "F84": "F83 1.41"}, "hirshfeld_charges_e": {"Ge56": 0.19, "F80": -0.23, "F83": 0.02, "F84": 0.02}, "gap_eV": {"r²SCAN+rVV10": 1.09, "HSE06-D3(BJ)": 1.9}, "dipole_e_Å": -1.38}, {"state": "the surface after the step", "is": "a minimum", "energy_eV": -7.66, "lengths_Å": {"Si49–F83": 1.61, "Si42–F84": 1.64, "F83–F84": 2.44, "Si49–Si42": 3.73}, "bonded_neighbours_Å": {"Si42": "F84 1.64, Si34 2.33, Si37 2.38, Ge50 2.40", "Si49": "F73 1.56, F81 1.59, F83 1.61, Ge41 2.38", "F83": "Si49 1.61", "F84": "Si42 1.64"}, "hirshfeld_charges_e": {"Si42": 0.17, "Si49": 0.48, "F83": -0.15, "F84": -0.14}, "gap_eV": {"r²SCAN+rVV10": 1.65, "HSE06-D3(BJ)": 2.07}, "band_edges_from_the_vacuum_eV": {"r²SCAN+rVV10": {"highest_filled": -7.11, "lowest_empty": -5.46}, "HSE06-D3(BJ)": {"highest_filled": -7.44, "lowest_empty": -5.38}}, "dipole_e_Å": -1.44}]}, "structures": {"about": "Positions in Å of the reacting groups and the atoms that hold them, with the vacuum along +z. The minima and saddles are r²SCAN+rVV10's. The slab is periodic in its plane, so two bonded atoms may be printed a cell apart.", "the surface before the step": "Si34 5.54 8.35 12.58; Si37 8.25 5.52 12.41; Ge41 4.16 4.11 13.96; Si42 6.96 6.92 13.81; Si49 5.55 5.63 15.16; Ge50 8.80 7.80 15.10; F73 4.62 6.61 15.98; F81 6.44 4.80 16.19", "the surface after the step": "Si34 5.56 8.44 12.47; Si37 8.19 5.51 12.47; Ge41 4.14 4.00 14.04; Si42 6.94 7.08 13.76; Si49 5.41 4.51 15.99; Ge50 8.79 7.80 15.11; F73 4.85 5.57 16.98; F81 5.44 3.11 16.75; F83 6.97 4.76 15.72; F84 5.69 6.56 14.70"}, "run_times": ["r²SCAN+rVV10 relaxation in VASP, with the learned potential PET-MAD choosing the steps, 2 runs (80 atoms): 588 to 667 s each on 16 vCPUs (AMD EPYC).", "r²SCAN+rVV10 single point in VASP, after a rough start in RPBE, 17 runs (80 to 84 atoms): 244 to 1,030 s each on 32 vCPUs (AMD EPYC, Intel Xeon).", "search for the lowest product with the learned potential PET-MAD and D3(BJ), 2 runs (82 to 84 atoms): 218 to 315 s each on 16 vCPUs (AMD EPYC).", "r²SCAN+rVV10 relaxation of a molecule in VASP, with the learned potential PET-MAD choosing the steps (2 atoms): 123 s on 8 vCPUs (AMD EPYC).", "r²SCAN+rVV10 single point of a molecule in VASP, after a rough start in RPBE (2 atoms): 95 s on 8 vCPUs (AMD EPYC).", "r²SCAN+rVV10 relaxation in VASP, with the learned potential PET-MAD choosing the steps, 11 runs (82 to 84 atoms): 367 to 1,762 s each on 32 vCPUs (AMD EPYC, Intel Xeon).", "relaxations with the learned potential PET-MAD and D3(BJ) (82 atoms): 127 s on 8 vCPUs (AMD EPYC).", "search for the step's paths with the learned potential PET-MAD and D3(BJ), 2 runs (84 atoms): 803 to 5,986 s each on 16 vCPUs (AMD EPYC, Intel Xeon).", "starts for a second search with the learned potential PET-MAD and D3(BJ), 2 runs (84 atoms): 176 to 236 s each on 8 vCPUs (AMD EPYC).", "searches for saddles and their ends with a learned potential, and not DFT, 2 runs (84 atoms): 43 to 192 s each on one shared H100.", "r²SCAN+rVV10 search for saddles and their ends in VASP, with the learned potential PET-MAD choosing the steps, 2 runs (84 atoms): 18,862 to 19,144 s each on 32 vCPUs (AMD EPYC, Intel Xeon).", "rev-vdW-DF2 single point of a molecule in VASP, after a rough start in RPBE (2 atoms): 82 s on 8 vCPUs (AMD EPYC).", "RPBE single point of a molecule in VASP, after a rough start in RPBE (2 atoms): 48 s on 8 vCPUs (AMD EPYC).", "HSE06-D3(BJ) single point of a molecule in VASP, after a rough start in RPBE (2 atoms): 30 s on 8 vCPUs (AMD EPYC).", "rev-vdW-DF2 single point in VASP, after a rough start in RPBE, 9 runs (82 to 84 atoms): 252 to 2,900 s each on 16 vCPUs (AMD EPYC, Intel Xeon).", "RPBE single point in VASP, after a rough start in RPBE, 9 runs (82 to 84 atoms): 154 to 565 s each on 16 vCPUs (AMD EPYC, Intel Xeon).", "HSE06-D3(BJ) single point in VASP, after a rough start in RPBE, 9 runs (82 to 84 atoms): 1,053 to 6,544 s each on 32 vCPUs (AMD EPYC, Intel Xeon).", "r²SCAN+rVV10 force constants by finite differences in VASP, 8 runs (82 to 84 atoms): 4,776 to 7,705 s each on 32 vCPUs (AMD EPYC, Intel Xeon).", "r²SCAN+rVV10 force constants by finite differences in VASP (2 atoms): 323 s on 8 vCPUs (AMD EPYC).", "search for open lines to the bond with the learned potential PET-MAD and D3(BJ) (84 atoms): 815 s on 16 vCPUs (AMD EPYC).", "r²SCAN+rVV10 search for a direct attack in VASP, with the learned potential PET-MAD choosing the steps, 3 runs (84 atoms): 2,448 to 7,235 s each on 32 vCPUs (AMD EPYC, Intel Xeon).", "search for an intact product with the learned potential PET-MAD and D3(BJ) (84 atoms): 346 s on 16 vCPUs (AMD EPYC)."]}